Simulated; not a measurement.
{"formula": "PdPb2", "space_group": "I4/mcm", "property": "relaxed structure and ground state", "method": {"name": "BEEF-vdW", "program": "VASP 6.6.1", "in_general": "The crystal is relaxed with density functional theory in VASP, a plane-wave PAW code, using BEEF-vdW, a nonlocal van der Waals functional that was trained on molecules, solids and surfaces, with spin. DFT starts from a learned potential's guess (PET-MAD or PET-OMat) where that lies near the starting structure, and from the starting structure too where the guess goes far. A few collinear magnetic orders are tried wherever a moment survives, and the relaxation keeps the starting symmetry unless such an order lowers it. All this is at 0 K, for perfectly ordered crystals, without zero-point energy, spin–orbit coupling or a Hubbard U. VASP gives the energies, forces and stresses, and our own optimiser moves the atoms and the cell, with the stress corrected for the finite cutoff."}, "structure": {"cell": {"a": 7.113, "c": 6.011}, "sites": [["Pd", "4a", 0, 0, 0.25], ["Pb", "8h", 0.1629, 0.6629, 0]], "relaxed_in": "BEEF-vdW", "starting_structure": "a measured one from the Crystallography Open Database", "before_relaxation": {"space_group": "I4/mcm", "cell": {"a": 6.865, "c": 5.844}, "sites": [["Pd", "4a", 0, 0, 0.25], ["Pb", "8h", 0.1636, 0.6636, 0]]}}, "values": {"volume_Å3_per_atom": 25.35, "density_g_per_cm3": 11.37, "formation_energy_eV_per_atom": -0.187, "band_gap_eV": 0.0, "magnetic_order": "none"}, "measured": ["Measured at an unlisted temperature: a = 6.865 Å and c = 5.844 Å (Havinga et al., Journal of the Less-Common Metals 27, 169, 1972; COD 1524520). The relaxed volume is 10.4% larger. In the measured cell, the relaxed fractional coordinates put every atom within 0.01 Å of its measured place."], "notes_on_the_results": {"notes": ["Relaxed PdPb₂: space group I4/mcm, 6 atoms in the primitive cell, 25.35 Å³ per atom, 11.37 g/cm³", "Neighbours: Pd has 2 Pd at 3.01 Å and 8 Pb at 3.06 Å. Pb has 4 Pd at 3.06 Å and 11 Pb at 3.28 to 3.80 Å.", "Formation energy: −0.187 eV per atom, from fcc Pd (space group Fm-3m, ferromagnetic in BEEF-vdW, unlike the real metal) and fcc Pb (space group Fm-3m).", "Magnetism: no moments. No lower state came from starting with parallel spins.", "Band gap (BEEF-vdW): none, so it is a metal. The density of states at the Fermi level, averaged over about 0.1 eV, is 0.58 per eV per atom."]}, "run_times": {"this_calculation": ["VASP, BEEF-vdW single point, 4 runs (6 atoms): from 42 s (32 k-points, spin-polarised, light settings) to 83 s (7×7×7 k-mesh) on 16 vCPUs, summing to 4.0 min.", "The learned potential PET-OMat, finite-difference Hessian to precondition DFT's relaxation, 2 runs (6 atoms): 8 to 9 s each on 4 vCPUs (Intel Xeon).", "VASP, BEEF-vdW relaxation, 2 runs (6 atoms): 2.5 min (5×5×5 k-mesh, 5 steps) and 6.4 min (7×7×7 k-mesh, 4 steps) on 16 vCPUs.", "VASP, BEEF-vdW single point with band energies (6 atoms, 7×7×7 k-mesh, bands at 95 k-points): 5.1 min on 16 vCPUs (Intel Xeon).", "Together these used 4.8 vCPU-hours."]}}